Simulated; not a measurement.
{"material": "amorphous SiO₂/largely crystalline HfO₂ with an oxide layer of 75% Ga and 25% Tl", "family": "dipole layers between amorphous silica and largely crystalline hafnia", "design": {"dopant": "Tl", "codopant": "Ga", "share": 75}, "added_cations_1e14_per_cm2": {"Ga": 5.44, "Tl": 1.81}, "method": "Learned potentials made this structure. NEP89 quenched the two films, and PET-MAD relaxed them, and then, with every mass set to 25 u, melted the middle of the stack at 5000 K, held it at 3200 K for 4.5 ps, cooled it to 1400 K in 9 ps and then to 100 K, and relaxed it. r²SCAN at 500 eV (PAW, Γ point, dipole correction) then relaxed it for up to 12 steps, towards 0.12 eV/Å. Atoms tagged 0 stayed where the potentials put them, and those tagged 2 moved as one body. The undoped stacks' and crystalline oxides' values were calculated beforehand in the DFT code, with the same PAW files. A threshold shift is the vacuum step of a blank, which is the same stack with a layer of HfO₂, less this stack's.", "check_against_measurements": "This method missed its check: for six elements, differences between mean shifts were 0.32 V off, where 0.25 was allowed and predicting no change gives 0.44. That supports a large change's direction, and not its size. The other quantities are unchecked. No measured shift was compared for Ga. No measured shift was compared for Tl.", "limits": "There is no silicon channel, gate metal or fixed charge, and the layer was put at the interface by hand. The potentials have no explicit long-range electrostatics. PET-MAD's energies favour large dipoles more than r²SCAN's do, so it probably exaggerates differences between layers. The slab's free faces can set its gap. The melt's height is fixed by an assumed volume for each oxide, which the added thickness mostly repeats.", "note": "This is one small glass. Its step scatters from glass to glass by 0.6 to 1.2 V, depending on the layer, so only the mean of many is a prediction. A state's shares are as the DFT code divides it among the atoms, and another division would give other shares.", "zero_of_the_shifts": "The blank only adds HfO₂ to HfO₂, which should shift nothing, yet its vacuum step lies 0.26 ± 0.05 V from that of the stack with no layer, for an unknown cause. So the zero of these shifts is unsure by about that much, and those from the blank were mostly more negative than the measured ones.", "threshold_shift_of_all_cells_V": {"mean": -0.435, "standard_error": 0.077, "cells": 125, "mean_from_the_stack_with_no_layer": -0.174}, "r2SCAN": {"vacuum_step_hafnia_less_silica_eV": -1.096, "slab_gap_eV": 3.685, "highest_filled_state_shares": {"O": 0.78, "Si": 0.03, "Hf": 0.0, "Ga": 0.01, "Tl": 0.18}, "lowest_empty_state_shares": {"O": 0.4, "Si": 0.0, "Hf": 0.6, "Ga": 0.0, "Tl": 0.0}, "threshold_shift_V": -0.733, "largest_force_left_eV_per_angstrom": 0.096, "dopants": {"Ga": {"effective_coordination_number": 3.73, "oxygen_bond_angstrom": 1.834, "share_of_its_oxygens_on_Si": 0.7, "share_of_its_oxygens_on_Hf": 0.3}, "Tl": {"effective_coordination_number": 3.18, "oxygen_bond_angstrom": 2.686, "share_of_its_oxygens_on_Si": 1.0, "share_of_its_oxygens_on_Hf": 0.0}}, "Si_O_Si_bridges": 40, "oxygens_on_one_Si": 16, "O_O_bonds": 0}, "structure_from_the_learned_potentials": {"cell_angstrom": [10.5, 10.5, 29.0], "elements": "O O Si O O Si O O O O Si Si O Si O O Si Si Si O Si O O O Si Si O O O O Si Si O O O O Si O O O O O Si O Si Si O Si O O O O Si O O O O O O O O Si O Si Si Si O O Si O O O O O Hf O O O O O O Hf Hf Hf Hf O Hf Hf O O O O O O O Hf O Hf O O O O O O Hf O Hf Hf O O Hf O Hf O O O O O Hf Hf Hf O O Hf O O O Hf O O O Hf Hf O O Hf O O O O Hf Hf O O O O Ga Ga O Ga O O O Tl Ga Ga Tl O O O Ga O", "tags": "100111001101111001110010100101000110100000010100001100010110011111110101211221212111122111112222212112211222112221221111111122221112212212112222111111111111111111", "positions_angstrom": [[6.298, 7.066, 10.962], [4.109, 6.675, 7.519], [1.584, 4.051, 8.042], [0.803, 0.761, 18.342], [3.959, 5.918, 10.734], [0.189, 3.842, 10.686], [2.352, 7.379, 5.766], [8.678, 5.124, 7.659], [2.537, 10.071, 9.937], [9.192, 3.448, 9.813], [1.629, 8.667, 6.486], [3.031, 7.061, 11.45], [9.405, 10.27, 12.12], [1.534, 8.84, 9.645], [3.858, 8.361, 11.857], [1.655, 8.47, 8.113], [7.398, 9.168, 8.575], [10.127, 10.039, 13.582], [6.449, 3.37, 15.612], [4.936, 2.694, 15.613], [3.836, 0.393, 6.344], [2.869, 3.189, 7.574], [0.294, 8.511, 13.511], [0.127, 3.354, 7.878], [1.68, 7.777, 13.933], [7.943, 5.652, 6.295], [7.91, 9.407, 5.475], [0.02, 9.245, 9.998], [6.96, 10.434, 7.655], [1.88, 7.482, 10.414], [5.672, 6.67, 7.939], [6.789, 10.482, 6.034], [5.194, 10.15, 5.794], [3.556, 1.906, 10.346], [8.834, 7.744, 11.516], [5.534, 3.272, 6.7], [9.223, 9.209, 10.924], [0.074, 8.82, 5.998], [6.182, 8.06, 8.634], [6.534, 6.389, 6.607], [7.602, 4.289, 5.423], [2.514, 9.981, 6.092], [3.943, 3.288, 6.345], [5.204, 10.382, 10.157], [9.007, 8.393, 6.201], [3.446, 2.6, 14.805], [3.984, 0.674, 7.949], [2.973, 6.073, 6.513], [8.116, 2.613, 7.326], [3.692, 1.853, 5.59], [7.304, 6.319, 13.239], [1.432, 4.302, 9.664], [9.042, 3.619, 8.174], [3.614, 4.779, 5.69], [7.008, 1.477, 5.39], [1.577, 6.683, 15.195], [8.846, 6.849, 5.648], [0.797, 2.491, 11.423], [6.728, 8.946, 12.563], [8.65, 8.45, 7.799], [5.913, 5.393, 8.907], [3.815, 0.524, 9.566], [6.734, 3.968, 14.125], [7.371, 7.511, 12.161], [6.133, 5.159, 13.216], [5.546, 5.666, 10.515], [2.23, 6.676, 12.823], [6.087, 4.597, 11.62], [7.038, 2.917, 6.16], [7.932, 9.672, 10.01], [1.665, 5.462, 7.264], [10.37, 1.953, 16.226], [0.452, 5.954, 23.604], [4.063, 6.317, 16.332], [2.644, 4.284, 19.46], [8.092, 7.695, 21.595], [5.371, 0.7, 21.79], [8.844, 0.197, 17.695], [8.136, 2.443, 23.55], [1.175, 7.534, 17.871], [0.446, 2.454, 23.609], [5.14, 9.484, 18.371], [2.58, 7.715, 19.486], [10.473, 5.949, 18.408], [5.197, 5.844, 17.819], [0.444, 9.456, 23.61], [6.844, 4.194, 23.177], [7.701, 7.635, 19.434], [9.187, 9.502, 19.936], [6.675, 2.57, 19.331], [6.15, 7.736, 17.955], [6.739, 5.754, 19.367], [8.092, 4.192, 21.592], [8.136, 9.44, 23.555], [5.371, 4.199, 21.787], [1.594, 7.705, 23.181], [0.121, 0.702, 21.793], [2.408, 0.72, 19.565], [2.842, 7.711, 21.594], [4.005, 2.405, 19.954], [0.935, 9.581, 16.4], [8.092, 0.691, 21.597], [5.371, 7.703, 21.789], [9.223, 2.352, 19.801], [0.087, 2.663, 18.182], [0.119, 7.704, 21.794], [4.256, 2.45, 22.076], [6.842, 7.695, 23.18], [6.258, 0.595, 17.9], [2.762, 1.534, 15.776], [1.592, 0.704, 23.184], [8.141, 5.939, 23.55], [9.507, 2.449, 22.078], [2.645, 3.997, 14.816], [5.695, 2.448, 23.604], [2.887, 9.456, 23.554], [1.405, 9.355, 19.733], [9.204, 4.288, 17.977], [7.91, 4.154, 19.496], [10.452, 9.361, 18.241], [5.002, 2.265, 18.173], [8.989, 10.218, 14.715], [1.232, 4.347, 17.899], [7.79, 0.616, 19.387], [2.842, 4.202, 21.591], [2.892, 5.954, 23.545], [2.89, 2.458, 23.553], [9.509, 5.948, 22.078], [1.509, 2.611, 19.716], [3.969, 9.397, 20.016], [4.001, 6.095, 19.674], [9.505, 9.451, 22.081], [6.841, 0.694, 23.181], [6.675, 9.423, 19.774], [5.698, 5.948, 23.601], [4.259, 5.951, 22.072], [9.211, 5.931, 20.001], [0.121, 4.199, 21.793], [9.15, 7.615, 18.043], [1.425, 5.974, 19.842], [1.597, 4.202, 23.179], [4.255, 9.452, 22.08], [5.694, 9.448, 23.608], [2.842, 0.708, 21.598], [3.763, 0.662, 18.09], [0.808, 0.606, 13.792], [2.304, 8.212, 16.35], [8.775, 0.977, 15.992], [10.245, 4.898, 11.754], [5.366, 9.124, 11.405], [6.395, 4.42, 16.862], [7.504, 2.226, 15.893], [3.506, 8.41, 17.74], [10.186, 4.556, 14.049], [2.508, 2.152, 11.798], [1.198, 0.729, 15.585], [7.387, 1.989, 11.408], [2.791, 8.742, 14.606], [3.578, 2.138, 13.24], [4.061, 4.075, 18.032], [3.279, 5.673, 14.839], [4.702, 5.68, 13.633]]}, "structure_after_r2SCAN": {"cell_angstrom": [10.5, 10.5, 29.0], "elements": "O O Si O O Si O O O O Si Si O Si O O Si Si Si O Si O O O Si Si O O O O Si Si O O O O Si O O O O O Si O Si Si O Si O O O O Si O O O O O O O O Si O Si Si Si O O Si O O O O O Hf O O O O O O Hf Hf Hf Hf O Hf Hf O O O O O O O Hf O Hf O O O O O O Hf O Hf Hf O O Hf O Hf O O O O O Hf Hf Hf O O Hf O O O Hf O O O Hf Hf O O Hf O O O O Hf Hf O O O O Ga Ga O Ga O O O Tl Ga Ga Tl O O O Ga O", "tags": "100111001101111001110010100101000110100000010100001100010110011111110101211221212111122111112222212112211222112221221111111122221112212212112222111111111111111111", "positions_angstrom": [[6.285, 6.995, 10.972], [4.109, 6.675, 7.519], [1.584, 4.051, 8.042], [0.805, 0.454, 18.308], [3.968, 5.82, 10.705], [0.191, 3.786, 10.685], [2.352, 7.379, 5.766], [8.678, 5.124, 7.659], [2.523, 10.049, 9.955], [9.193, 3.456, 9.807], [1.629, 8.667, 6.486], [3.049, 6.97, 11.408], [9.405, 10.137, 12.144], [1.541, 8.803, 9.652], [3.878, 8.255, 11.851], [1.655, 8.47, 8.113], [7.398, 9.168, 8.575], [10.131, 9.833, 13.588], [6.424, 3.124, 15.543], [4.902, 2.492, 15.494], [3.836, 0.393, 6.344], [2.869, 3.189, 7.574], [0.308, 8.322, 13.472], [0.127, 3.354, 7.878], [1.691, 7.575, 13.885], [7.943, 5.652, 6.295], [7.91, 9.407, 5.475], [0.019, 9.152, 10.024], [6.96, 10.434, 7.655], [1.924, 7.427, 10.364], [5.672, 6.67, 7.939], [6.789, 10.482, 6.034], [5.194, 10.15, 5.794], [3.513, 1.899, 10.302], [8.792, 7.648, 11.509], [5.534, 3.272, 6.7], [9.207, 9.107, 10.926], [0.074, 8.82, 5.998], [6.182, 8.06, 8.634], [6.534, 6.389, 6.607], [7.602, 4.289, 5.423], [2.514, 9.981, 6.092], [3.943, 3.288, 6.345], [5.176, 10.357, 10.182], [9.007, 8.393, 6.201], [3.399, 2.369, 14.752], [3.984, 0.674, 7.949], [2.973, 6.073, 6.513], [8.116, 2.613, 7.326], [3.692, 1.853, 5.59], [7.266, 6.23, 13.254], [1.419, 4.293, 9.669], [9.042, 3.619, 8.174], [3.614, 4.779, 5.69], [7.008, 1.477, 5.39], [1.587, 6.449, 15.122], [8.846, 6.849, 5.648], [0.76, 2.367, 11.327], [6.708, 8.869, 12.59], [8.65, 8.45, 7.799], [5.913, 5.393, 8.907], [3.804, 0.503, 9.565], [6.744, 3.827, 14.101], [7.332, 7.431, 12.178], [6.138, 5.03, 13.2], [5.557, 5.597, 10.513], [2.231, 6.529, 12.739], [6.117, 4.509, 11.594], [7.038, 2.917, 6.16], [7.935, 9.635, 10.021], [1.665, 5.462, 7.264], [10.328, 1.681, 16.221], [0.417, 5.63, 23.571], [4.065, 6.02, 16.312], [2.617, 3.97, 19.425], [8.057, 7.371, 21.563], [5.337, 0.376, 21.758], [8.824, -0.085, 17.674], [8.102, 2.119, 23.517], [1.156, 7.222, 17.822], [0.412, 2.13, 23.576], [5.135, 9.168, 18.339], [2.556, 7.401, 19.453], [10.454, 5.635, 18.372], [5.184, 5.532, 17.807], [0.41, 9.133, 23.578], [6.809, 3.871, 23.144], [7.683, 7.324, 19.403], [9.159, 9.188, 19.895], [6.652, 2.263, 19.29], [6.137, 7.416, 17.941], [6.714, 5.432, 19.344], [8.057, 3.868, 21.559], [8.102, 9.116, 23.523], [5.336, 3.876, 21.754], [1.559, 7.381, 23.149], [0.087, 0.378, 21.76], [2.399, 0.398, 19.53], [2.807, 7.387, 21.562], [3.987, 2.072, 19.915], [0.924, 9.311, 16.374], [8.057, 0.368, 21.564], [5.336, 7.379, 21.756], [9.195, 2.036, 19.782], [0.065, 2.352, 18.178], [0.085, 7.38, 21.762], [4.221, 2.126, 22.044], [6.808, 7.371, 23.147], [6.246, 0.285, 17.87], [2.724, 1.355, 15.786], [1.557, 0.381, 23.152], [8.106, 5.615, 23.518], [9.472, 2.125, 22.046], [2.605, 3.776, 14.71], [5.66, 2.124, 23.571], [2.853, 9.132, 23.522], [1.376, 9.033, 19.691], [9.184, 3.97, 17.955], [7.887, 3.84, 19.47], [10.433, 9.054, 18.21], [4.981, 1.948, 18.138], [8.985, 9.951, 14.715], [1.219, 4.031, 17.871], [7.761, 0.307, 19.365], [2.808, 3.879, 21.558], [2.858, 5.631, 23.513], [2.855, 2.134, 23.52], [9.474, 5.625, 22.045], [1.492, 2.295, 19.694], [3.945, 9.078, 19.98], [3.974, 5.779, 19.642], [9.47, 9.128, 22.049], [6.806, 0.371, 23.149], [6.649, 9.113, 19.749], [5.664, 5.624, 23.568], [4.225, 5.628, 22.04], [9.186, 5.613, 19.964], [0.086, 3.876, 21.76], [9.128, 7.307, 18.016], [1.395, 5.663, 19.808], [1.562, 3.878, 23.147], [4.22, 9.128, 22.047], [5.659, 9.124, 23.575], [2.808, 0.385, 21.565], [3.745, 0.348, 18.046], [0.793, 0.416, 13.807], [2.284, 7.947, 16.322], [8.73, 0.709, 15.984], [10.264, 4.76, 11.839], [5.345, 9.121, 11.448], [6.392, 4.117, 16.837], [7.444, 1.931, 15.755], [3.485, 8.108, 17.71], [10.197, 4.411, 14.128], [2.456, 2.023, 11.757], [1.188, 0.482, 15.604], [7.723, 1.994, 11.568], [2.792, 8.523, 14.588], [3.499, 1.86, 13.199], [4.052, 3.759, 18.009], [3.284, 5.434, 14.806], [4.686, 5.499, 13.598]]}, "run_times": ["melt and quench of 2 cells with the learned potential PET-MAD, 64 runs (162 atoms): 3,101 to 7,456 s each on 4 vCPUs (AMD EPYC, Intel Xeon).", "r²SCAN relaxation, 126 runs (162 atoms): 112 to 1,014 s each on 16 vCPUs (AMD EPYC, Intel Xeon).", "HSE06 single point, 4 runs (162 atoms): 435 to 557 s each on 16 vCPUs (AMD EPYC)."]}